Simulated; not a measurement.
{"formula": "RhP3O9", "space_group": "Cc", "property": "orbital make-up of the electronic states", "method": {"name": "r²SCAN, with Löwdin's projections of the states", "program": "our DFT code", "known_error": "In our tests on 61 crystals, our DFT code and VASP agreed within 0.05 eV on a centre and 1 point on a share nine times in ten, but another choice of orbitals often changes a share by 10 to 60% of itself, and typically moves a centre by 0.1 eV, or by 0.3 for an early metal's d and 0.7 for a metal's p."}, "notes": ["Our DFT code projects the states on free atoms' orbitals, made orthogonal by Löwdin's method, and our own script averages over energy, so counts and shares are approximate.", "A shell's centre is the mean energy of the middle 80% of its filled states, over all its element's atoms, and its marks are the means around their 10% and 90% points. Its count includes its share of the bonds, so a formally empty shell has one too.", "Energies are from the valence-band top, and states are counted down to −12 eV. A shell may have gaps between its marks, so its centre is a mean and needn't be a level. Weight in a distant band can pull a mark far out, and the centre too.", "The shares of the highest filled and the lowest empty state are means over any states that are degenerate with them. Those within 0.3 eV can differ, since a flatter band nearby can outweigh that state.", "The rest of the states lies in shells that aren't named, such as most elements' outer s, or in no orbital, as between the atoms. Most metals' empty p shells aren't projected on, so their neighbours' counts and shares take in part of that weight.", "The remaining notes are on the crystal's structure and ground state.", "A real form can lie above another if it is made at high pressure or temperature. DFT can also misrank two forms, as r²SCAN puts rutile above anatase, and hcp Co above bcc.", "In our tests on compounds of Rh, Ir, Pd, Pt or Au with oxygen or a halogen, the gap in r²SCAN was typically 30 to 50% narrower than HSE06's, which may itself be too wide."], "caution": "Some of these results are doubtful; see the notes after them.", "values": {"filled_shells": {"Rh 4d": {"electrons_per_atom": 7.2, "centre_eV": -1.98, "lower_mark_eV": -6.9, "upper_mark_eV": -0.2}, "P 3p": {"electrons_per_atom": 1.0, "centre_eV": -7.05, "lower_mark_eV": -10.7, "upper_mark_eV": -3.1}, "O 2p": {"electrons_per_atom": 4.8, "centre_eV": -4.6, "lower_mark_eV": -8.3, "upper_mark_eV": -2.1}}, "shares_within_0.3_eV_of_the_valence_band_top_percent": {"Rh 4d": 66, "O 2p": 30, "P 3p": 2, "the rest": 2}, "shares_within_0.3_eV_of_the_conduction_band_bottom_percent": {"Rh 4d": 61, "O 2p": 22, "P 3p": 3, "the rest": 13}, "shares_of_the_highest_filled_state_percent": {"Rh 4d": 63, "O 2p": 34, "P 3p": 1, "the rest": 2}, "shares_of_the_lowest_empty_state_percent": {"Rh 4d": 62, "O 2p": 19, "P 3p": 5, "the rest": 14}}, "structure": {"cell": {"a": 13.063, "b": 19.136, "c": 9.342, "beta": 127.12}, "sites": [["Rh", "4a", 0, 0.08, 0], ["Rh", "4a", 0.0024, 0.4115, 0.0044], ["Rh", "4a", 0.479, 0.2559, 0.9684], ["P", "4a", 0.1233, 0.1961, 0.3012], ["P", "4a", 0.1265, 0.1358, 0.807], ["P", "4a", 0.1443, 0.4746, 0.8383], ["P", "4a", 0.2239, 0.3541, 0.7118], ["P", "4a", 0.2501, 0.314, 0.2545], ["P", "4a", 0.266, 0.0184, 0.7743], ["P", "4a", 0.3484, 0.1379, 0.6565], ["P", "4a", 0.3523, 0.1966, 0.1569], ["P", "4a", 0.3681, 0.4679, 0.685], ["O", "4a", 0.0058, 0.2081, 0.2904], ["O", "4a", 0.0179, 0.1126, 0.8086], ["O", "4a", 0.041, 0.4691, 0.8609], ["O", "4a", 0.0919, 0.1669, 0.6368], ["O", "4a", 0.0973, 0.1672, 0.1333], ["O", "4a", 0.1284, 0.309, 0.5572], ["O", "4a", 0.135, 0.4658, 0.2282], ["O", "4a", 0.1352, 0.3365, 0.0726], ["O", "4a", 0.1504, 0.4031, 0.7589], ["O", "4a", 0.1599, 0.0202, 0.1137], ["O", "4a", 0.2097, 0.2637, 0.3504], ["O", "4a", 0.2162, 0.1448, 0.4625], ["O", "4a", 0.2197, 0.0726, 0.8532], ["O", "4a", 0.2174, 0.189, 0.9661], ["O", "4a", 0.2724, 0.4042, 0.6271], ["O", "4a", 0.2815, 0.477, 0.029], ["O", "4a", 0.3331, 0.0622, 0.7078], ["O", "4a", 0.3354, 0.2681, 0.2246], ["O", "4a", 0.3329, 0.3228, 0.8856], ["O", "4a", 0.3351, 0.3673, 0.392], ["O", "4a", 0.3517, 0.1883, 0.7812], ["O", "4a", 0.3683, 0.019, 0.4429], ["O", "4a", 0.3666, 0.1384, 0.274], ["O", "4a", 0.3999, 0.4943, 0.8583], ["O", "4a", 0.4592, 0.1414, 0.6487], ["O", "4a", 0.4594, 0.2076, 0.1436], ["O", "4a", 0.4822, 0.4492, 0.6916]], "relaxed_in": "r²SCAN", "starting_structure": "a calculated one from the Materials Project"}, "ground_state": {"method": "r²SCAN", "program": "our DFT code", "energy_above_hull_meV_per_atom": 8, "magnetic_order": "none"}, "notes_on_the_results": {"notes": ["What a shell has below the lowest energy that is counted, as in the 2s bands of N, O and F, is left out, so its count can be short. That limit may run through a band here, so the marks and centres of P 3p may depend on it.", "The remaining notes are on the crystal's structure and ground state.", "The crystal lies 8 meV per atom above another structure of this formula, one built by analogy with a form of IrP₃O₉, in space group P-1."]}, "run_times": {"this_property": ["Our DFT code, r²SCAN single point with density of states (78 atoms, 3×3×3 k-mesh, 7×7×7 k-mesh for the density of states): 19 min on 16 vCPUs (AMD EPYC)."]}}